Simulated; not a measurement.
{"fragment": "CH3CH(CH2)CH3", "formula": "C4H9", "abbreviations": {"CH3CH(CH2)CH3": "isobutyl, C4H9"}, "face": "γ-TiAl(110)", "about": "Part of a network of reactions for the thermal atomic layer deposition of TiAl on itself. The slab was cut from the crystal at rev-vdW-DF2's lattice (a = 2.808, c = 4.064 Å), and is 8.4 Å thick, with its lowest 57% of atoms held and Al outermost. Its indices are those of the usual four-atom cell, whose a is √2 times that one. In rev-vdW-DF2 it had the lowest surface energy, by only 1 to 3%, of 8 endings of 5 low-index faces that aren't polar, each in its smallest cell, at chemical potentials midway between those of the film's equilibria with its two neighbouring solids. In rev-vdW-DF2's tests of this slab with Cl, CO and an adatom, a finer k-mesh than the energies' moved an energy of adsorption by up to 0.02 eV (1.3%), a wider cell (where the site was the same) by 0.02 eV (1.4%), and more held layers by 0.09 eV (6.0%), where the percentages are of those energies' mean size. The film is taken to be this form of the crystal, though it may grow in another, or be amorphous. The clean slab has no moment in rev-vdW-DF2, but r²SCAN+rVV10 has a magnetic state that is 5 meV an atom lower, which isn't used.", "method": "Plane-wave PAW DFT. rev-vdW-DF2 made the structures and vibrations, from starts that learned potentials proposed, and r²SCAN+rVV10, optB88-vdW and RPBE are single points on those structures. optB88-vdW is close kin to rev-vdW-DF2, so their agreement shows little, and RPBE has no dispersion, so it binds large fragments too weakly. A star marks what is adsorbed. Each fragment is alone in its cell on a clean face, where a film that grows is crowded and rough. Energies are electronic, with no zero-point energy unless they say so. The slab is Al48Ti36, with its lowest 48 atoms held, in a cell of 1.37 nm² by 27.5 Å, with a dipole correction. Its k-mesh is 2×2 shifted for structures and 3×3 for energies, which are extrapolated from a Gaussian smearing of 0.2 eV. Each energy had a search for lower electronic states. rev-vdW-DF2's also tested for a magnet, and the other methods have spin only where it found one. Free molecules and solids were relaxed in rev-vdW-DF2 too, in cells and meshes of their own, and each method has one cutoff for them and the slab. Atoms count as bonded within 1.22 times the sum of their covalent radii plus 0.1 Å, and hollows of different stacking aren't told apart. Wavenumbers are with the slab held still, so by the reduced mass the stretch of a bond to one of its atoms is too low, by up to about half where that atom is much the lighter.", "search": "The learned potential PET-MAD relaxed 112 starts, which were made by docking it at random sites. It then tried 64 changes to the lowest. Another learned potential relaxed 144 more starts. DFT relaxed 5 of the proposed structures.", "known_errors": ["Against 9 binding energies of H, O and small molecules on Ru, Rh and Ir, derived from measurements, the mean absolute error was 0.33 eV (29% of the mean size) in rev-vdW-DF2, 0.49 (43%) in r²SCAN+rVV10, 0.33 (29%) in optB88-vdW and 0.29 (25%) in RPBE. In rev-vdW-DF2, all of them were too strong. RPBE's error is mostly that of NH₃ and two alkanes, which it binds too weakly or not at all. In rev-vdW-DF2, 7 differences between them of over 0.2 eV (0.61 on average) were 25% off, and 100% had the right sign. So rev-vdW-DF2 missed our pass mark (0.2 eV and 25%, with differences under 50% off and 85% right in sign). Trends between faces are barely tested. No measured case had a halogen, a precursor or a large ligand, or was on Mo or a compound.", "A random 75 early fragments were searched again, about three times as hard and from another seed. In rev-vdW-DF2 that found a state over 0.1 eV lower (3% of a mean formation energy) in 6 of them, by at most 0.8 eV. The larger ones among them had had about 50 to 65 starts on PET-MAD, where later ones have 112."], "formation_energy_eV": {"reaction": "4 CH4(g) → CH3CH(CH2)CH3* + 3.5 H2(g)", "rev-vdW-DF2": 2.36, "r²SCAN+rVV10": 2.71, "optB88-vdW": 2.27, "RPBE": 3.35, "range": "1.08 eV, 40% of their mean size (0.44 eV without RPBE)", "signs": "agree"}, "in_rev-vdW-DF2": {"bonded": "C to 1 Al", "bonds_to_the_slab_Å": {"C1–Al(s)": [2.02]}, "own_bonds_Å": {"C1–C4": 1.53, "C4–C6": 1.53, "C4–C10": 1.53}, "bader_charge_e": -0.75, "bader_charges_e": {"C1": -0.64, "C4": 0.08, "C6": 0.02, "C10": 0.03}, "work_function_eV": {"clean": 4.29, "with_it": 4.35}, "largest_move_of_a_slab_atom_Å": 0.36, "poses_and_their_eV_above_it_on_the_structures_mesh": [["C to 1 Al", 0.0], ["C to 1 Al", 0.04]], "structure_Å": "C1 0.00 0.00 2.34; H2 0.55 0.83 2.82; H3 -1.08 0.23 2.46; C4 0.34 -1.32 3.05; H5 0.03 -2.17 2.38; C6 1.84 -1.45 3.29; H7 2.19 -0.66 3.97; H8 2.41 -1.36 2.34; H9 2.10 -2.42 3.74; C10 -0.44 -1.50 4.35; H11 -0.21 -2.46 4.84; H12 -0.19 -0.69 5.06; H13 -1.53 -1.46 4.17; Al(s) 0.29 0.08 0.35"}, "run_times": ["a search for a fragment's poses with the learned potential PET-MAD (97 atoms): 536 s on 16 vCPUs (Intel Xeon).", "relaxations with a learned potential, and not DFT (97 atoms): 36 s on one shared H100.", "rev-vdW-DF2 relaxation of a slab, 6 runs (84 to 97 atoms): 24 to 372 s each on 16 vCPUs (AMD EPYC, Intel Xeon).", "rev-vdW-DF2 single point on a slab, with a search for lower electronic states, 3 runs (84 to 97 atoms): 22 to 1,197 s each on 16 vCPUs (AMD EPYC, Intel Xeon).", "r²SCAN+rVV10 single point on a slab, with a search for lower electronic states, 2 runs (84 to 97 atoms): 122 to 464 s each on 16 vCPUs (AMD EPYC, Intel Xeon).", "optB88-vdW single point on a slab, with a search for lower electronic states, 2 runs (84 to 97 atoms): 37 to 102 s each on 16 vCPUs (AMD EPYC, Intel Xeon).", "RPBE single point on a slab, with a search for lower electronic states, 2 runs (84 to 97 atoms): 27 to 185 s each on 16 vCPUs (AMD EPYC, Intel Xeon).", "rev-vdW-DF2 force constants of an adsorbate by finite differences in the DFT code, 3 runs (97 atoms): 400 to 2,048 s each on 16 vCPUs (AMD EPYC, Intel Xeon)."]}